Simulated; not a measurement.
{"formula": "Ru2MnSi", "space_group": "Fm-3m", "property": "relaxed structure and ground state", "method": {"name": "r²SCAN", "program": "dft", "in_general": "The crystal is relaxed with density functional theory in a plane-wave PAW code, using r²SCAN, a meta-GGA functional, with spin. DFT starts from a learned potential's guess (PET-MAD or PET-OMat) where that lies near the starting structure, and from the starting structure too where the guess goes far. A few collinear magnetic orders are tried wherever a moment survives, and the relaxation keeps the starting symmetry unless such an order lowers it. All this is at 0 K, for perfectly ordered crystals, without zero-point energy, spin–orbit coupling, a Hubbard U or long-range dispersion forces.", "caveats": ["In our tests r²SCAN made most magnetic metals' net moments too large, a few by over half. A weak moment can be several times too large, and even a large one may not be real."]}, "notes": ["In our tests r²SCAN made most magnetic metals' net moments too large, a few by over half. A weak moment can be several times too large, and even a large one may not be real."], "caution": "Some of these results are doubtful; see the notes after them.", "structure": {"cell": {"a": 5.883}, "sites": [["Ru", "8c", 0.25, 0.25, 0.25], ["Mn", "4a", 0, 0, 0], ["Si", "4b", 0.5, 0.5, 0.5]], "relaxed_in": "r²SCAN", "starting_structure": "a calculated one from the Materials Cloud three-dimensional crystals database, as copied in the data set Massive Atomic Diversity", "before_relaxation": {"space_group": "Fm-3m", "cell": {"a": 5.844}, "sites": [["Ru", "8c", 0.25, 0.25, 0.25], ["Mn", "4a", 0, 0, 0], ["Si", "4b", 0.5, 0.5, 0.5]]}}, "values": {"volume_Å3_per_atom": 12.72, "density_g_per_cm3": 9.3, "formation_energy_eV_per_atom": -0.57, "cohesive_energy_eV_per_atom": 5.69, "band_gap_eV": 0.0, "magnetic_order": "antiferromagnetic", "net_spin_moment_μB_per_formula_unit": 0.0, "largest_atomic_spin_moment_μB": 3.29}, "notes_on_the_results": {"notes": ["Relaxed Ru₂MnSi: space group Fm-3m, 4 atoms in the primitive cell, 12.72 Å³ per atom, 9.30 g/cm³", "Neighbours: Ru has 4 Mn at 2.55 Å, 4 Si at 2.55 Å and 6 Ru at 2.94 Å. Mn has 8 Ru at 2.55 Å and 6 Si at 2.94 Å. Si has 8 Ru at 2.55 Å and 6 Mn at 2.94 Å.", "Formation energy: −0.570 eV per atom, from hcp Ru (space group P6_3/mmc), antiferromagnetic δ-Mn (space group Im-3m, lower in r²SCAN than its usual form) and Si (space group Fd-3m).", "Cohesive energy: 5.69 eV per atom, from free atoms. The elements' own are Ru 6.30, Mn 3.23, Si 4.67. The calculated values leave out spin–orbit coupling, which lowers the cohesive energy of this crystal by 0.10 eV per atom, to 5.59. That estimate has only the changes in the elements' own cohesive energies.", "Magnetism: antiferromagnetic, with no net moment. Spins are opposed in half of the Mn–Mn pairs at 4.16 Å and in all at 5.88 Å. The spins form alternating (111) layers, 3.4 Å apart. The moments within atomic spheres, whose radii are about 0.4 of each atom's shortest bond and so grow with it, are Ru ±0.08, Mn ±3.29 μB.", "This is the lowest state found from four collinear starts. On the structure relaxed from parallel spins, rougher runs with fewer k-points give the states these energies in meV per Mn, by the share of Mn–Mn pairs that are opposed: this order (half at 4.16 Å and all at 5.88 Å), −76; parallel, 0; 2/3 at 4.16 Å and none at 5.88 Å, +39; 2/3 at 4.16 Å and 1/3 at 5.88 Å, +62. With each relaxed and with the full k-points, this state lies 79 meV per Mn below parallel spins.", "This order shifts atoms by up to 0.01 Å, which is averaged out in the structure above.", "Band gap (r²SCAN): none, so it is a metal. The density of states at the Fermi level, averaged over about 0.1 eV, is 0.49 per eV per atom."]}, "run_times": {"this_calculation": ["r²SCAN single point, 8 runs (spin-polarised): from 3 s (4 atoms, 6×6×6 k-mesh) to 12 s (16 atoms, 216 k-points, light settings) on 4 vCPUs (AMD EPYC), summing to 55 s.", "r²SCAN relaxation, 2 runs (4 atoms, spin-polarised): 9 s (9×9×9 k-mesh, 4 steps) and 9 s (16×16×16 k-mesh, 3 steps) on 4 vCPUs.", "r²SCAN relaxation (8 atoms, 392 k-points, spin-polarised, 4 steps): 6 s on 16 vCPUs (AMD EPYC).", "r²SCAN single point with band energies (8 atoms, 864 k-points, bands at 213 k-points, spin-polarised): 14 s on 16 vCPUs (AMD EPYC).", "Together these used 10 vCPU-minutes."]}}